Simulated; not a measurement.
{"formula": "PbMn(SO4)2", "space_group": "P4_32_12", "property": "infrared spectrum", "method": {"name": "r²SCAN+U (U = 1.7 eV on Mn), from the harmonic vibrations at Γ and the Born charges, with those charges from Berry phases, and with the electronic permittivity in HSE06", "program": "dft", "known_error": "In our tests of r²SCAN on 200 measured infrared and Raman lines of 41 crystals, half of the frequencies were within 1.6% and nine in ten within 7%, soft ones worst, but no intensity was compared with a measurement; none of those tests was on a magnet."}, "notes": ["In our tests HSE06's electronic permittivity was 5% below the measured one in MnO, and 7 to 25% below PBEsol+U's in four oxides.", "By symmetry, the optical modes are 17A1 + 19B1 + 17B2, seen in Raman spectra alone; 18A2, seen in infrared spectra alone; and 35E, seen in both Raman and infrared spectra.", "Only a few kinds of bond are examined in naming a mode's motion, so it may also stretch others.", "The magnetic order has less symmetry than the atoms, and the modes are averaged over its domains, so any splitting that it causes is left out.", "The lines are at their harmonic, transverse frequencies. Stability away from Γ wasn't calculated. Intensities are areas, averaged over directions and for a mole of the formula as it's written. A relative one has the largest as 100, and is null where symmetry forbids the line. Brackets give the direction of the field that is absorbed. Only the main shares of the kinetic energy are given.", "The values leave out spin–orbit coupling.", "The remaining notes are on the crystal's structure and ground state.", "In our tests on oxides of divalent Mn or Ni, the gap in r²SCAN with a U was mostly too narrow, by up to 1.8 eV.", "With spin–orbit coupling a gap in r²SCAN+U is usually too narrow, so it needn't be nearer the real one than the gap without.", "r²SCAN+U can choose the wrong magnetic order, or give one to a crystal that really has none."], "caution": "Some of these results are doubtful; see the notes after them.", "structure": {"cell": {"a": 6.774, "c": 13.818}, "sites": [["Pb", "4a", 0.2492, 0.2492, 0], ["Mn", "4a", 0.6659, 0.6659, 0], ["S", "8b", 0.1744, 0.7543, 0.0073], ["O", "8b", 0.0099, 0.3599, 0.4953], ["O", "8b", 0.1107, 0.1597, 0.2644], ["O", "8b", 0.115, 0.7905, 0.5767], ["O", "8b", 0.1212, 0.8295, 0.4049]], "relaxed_in": "r²SCAN+U (U = 1.7 eV on Mn)", "starting_structure": "a measured one from the Crystallography Open Database"}, "values": {"infrared_active_lines": 53, "strongest_line_cm-1": 1061, "its_intensity_km_per_mol": 1961, "total_intensity_km_per_mol": 8141, "highest_polar_longitudinal_frequency_cm-1": 1221, "lines": [{"frequency_cm-1": 26, "symmetry": "B1", "relative_intensity": null, "raman_active": true, "kinetic_energy": "Pb 85%"}, {"frequency_cm-1": 37, "symmetry": "A2 (∥ c)", "relative_intensity": 0, "raman_active": false, "kinetic_energy": "Pb 78%"}, {"frequency_cm-1": 39, "symmetry": "A1", "relative_intensity": null, "raman_active": true, "kinetic_energy": "Pb 71%"}, {"frequency_cm-1": 40, "symmetry": "E (⊥ c)", "relative_intensity": 0, "raman_active": true, "kinetic_energy": "Pb 50%, O 36%"}, {"frequency_cm-1": 47, "symmetry": "B2", "relative_intensity": null, "raman_active": true, "kinetic_energy": "Pb 66%, O 16%"}, {"frequency_cm-1": 50, "symmetry": "E (⊥ c)", "relative_intensity": 0, "raman_active": true, "kinetic_energy": "Pb 49%, O 34%"}, {"frequency_cm-1": 52, "symmetry": "A2 (∥ c)", "relative_intensity": 0, "raman_active": false, "kinetic_energy": "O 52%, Mn 27%"}, {"frequency_cm-1": 58, "symmetry": "B1", "relative_intensity": null, "raman_active": true, "kinetic_energy": "O 42%, Mn 34%, S 21%", "motion": "shifts SO₄ groups"}, {"frequency_cm-1": 58, "symmetry": "E (⊥ c)", "relative_intensity": 2, "raman_active": true, "kinetic_energy": "Pb 61%, O 24%"}, {"frequency_cm-1": 67, "symmetry": "B1", "relative_intensity": null, "raman_active": true, "kinetic_energy": "Pb 88%"}, {"frequency_cm-1": 67, "symmetry": "B2", "relative_intensity": null, "raman_active": true, "kinetic_energy": "O 96%", "motion": "turns SO₄ groups"}, {"frequency_cm-1": 69, "symmetry": "E (⊥ c)", "relative_intensity": 2, "raman_active": true, "kinetic_energy": "Pb 53%, O 33%"}, {"frequency_cm-1": 81, "symmetry": "A1", "relative_intensity": null, "raman_active": true, "kinetic_energy": "O 56%, Pb 21%, S 16%"}, {"frequency_cm-1": 83, "symmetry": "A2 (∥ c)", "relative_intensity": 4, "raman_active": false, "kinetic_energy": "Pb 49%, O 33%"}, {"frequency_cm-1": 92, "symmetry": "B2", "relative_intensity": null, "raman_active": true, "kinetic_energy": "O 44%, Pb 31%, S 17%", "motion": "shifts SO₄ groups"}, {"frequency_cm-1": 92, "symmetry": "E (⊥ c)", "relative_intensity": 2, "raman_active": true, "kinetic_energy": "O 51%, Pb 18%, S 17%"}, {"frequency_cm-1": 99, "symmetry": "B1", "relative_intensity": null, "raman_active": true, "kinetic_energy": "O 65%, S 20%", "motion": "shifts SO₄ groups"}, {"frequency_cm-1": 101, "symmetry": "A1", "relative_intensity": null, "raman_active": true, "kinetic_energy": "O 64%, Mn 26%", "motion": "turns SO₄ groups"}, {"frequency_cm-1": 106, "symmetry": "A2 (∥ c)", "relative_intensity": 0, "raman_active": false, "kinetic_energy": "O 81%", "motion": "turns SO₄ groups"}, {"frequency_cm-1": 111, "symmetry": "E (⊥ c)", "relative_intensity": 4, "raman_active": true, "kinetic_energy": "O 69%, S 23%", "motion": "shifts SO₄ groups"}, {"frequency_cm-1": 111, "symmetry": "B2", "relative_intensity": null, "raman_active": true, "kinetic_energy": "O 61%, Mn 23%"}, {"frequency_cm-1": 115, "symmetry": "E (⊥ c)", "relative_intensity": 0, "raman_active": true, "kinetic_energy": "O 79%", "motion": "turns SO₄ groups"}, {"frequency_cm-1": 116, "symmetry": "E (⊥ c)", "relative_intensity": 0, "raman_active": true, "kinetic_energy": "O 56%, Mn 30%"}, {"frequency_cm-1": 118, "symmetry": "A1", "relative_intensity": null, "raman_active": true, "kinetic_energy": "O 75%, S 15%"}, {"frequency_cm-1": 120, "symmetry": "A2 (∥ c)", "relative_intensity": 0, "raman_active": false, "kinetic_energy": "O 62%, S 21%", "motion": "shifts SO₄ groups"}, {"frequency_cm-1": 121, "symmetry": "E (⊥ c)", "relative_intensity": 0, "raman_active": true, "kinetic_energy": "O 66%, Mn 17%"}, {"frequency_cm-1": 133, "symmetry": "B2", "relative_intensity": null, "raman_active": true, "kinetic_energy": "O 70%, Mn 21%"}, {"frequency_cm-1": 137, "symmetry": "B1", "relative_intensity": null, "raman_active": true, "kinetic_energy": "O 86%", "motion": "turns SO₄ groups"}, {"frequency_cm-1": 137, "symmetry": "A2 (∥ c)", "relative_intensity": 0, "raman_active": false, "kinetic_energy": "O 77%", "motion": "turns SO₄ groups"}, {"frequency_cm-1": 138, "symmetry": "A1", "relative_intensity": null, "raman_active": true, "kinetic_energy": "O 73%, S 16%"}, {"frequency_cm-1": 141, "symmetry": "B1", "relative_intensity": null, "raman_active": true, "kinetic_energy": "Mn 50%, O 35%"}, {"frequency_cm-1": 146, "symmetry": "E (⊥ c)", "relative_intensity": 0, "raman_active": true, "kinetic_energy": "O 90%", "motion": "turns SO₄ groups"}, {"frequency_cm-1": 152, "symmetry": "E (⊥ c)", "relative_intensity": 20, "raman_active": true, "kinetic_energy": "O 58%, Mn 26%"}, {"frequency_cm-1": 153, "symmetry": "B1", "relative_intensity": null, "raman_active": true, "kinetic_energy": "O 52%, Mn 34%"}, {"frequency_cm-1": 162, "symmetry": "A2 (∥ c)", "relative_intensity": 1, "raman_active": false, "kinetic_energy": "O 60%, Mn 33%"}, {"frequency_cm-1": 173, "symmetry": "E (⊥ c)", "relative_intensity": 3, "raman_active": true, "kinetic_energy": "O 65%, Mn 21%"}, {"frequency_cm-1": 182, "symmetry": "B1", "relative_intensity": null, "raman_active": true, "kinetic_energy": "O 91%", "motion": "turns SO₄ groups"}, {"frequency_cm-1": 185, "symmetry": "A1", "relative_intensity": null, "raman_active": true, "kinetic_energy": "O 77%"}, {"frequency_cm-1": 187, "symmetry": "B2", "relative_intensity": null, "raman_active": true, "kinetic_energy": "O 75%, S 21%", "motion": "shifts SO₄ groups"}, {"frequency_cm-1": 189, "symmetry": "E (⊥ c)", "relative_intensity": 0, "raman_active": true, "kinetic_energy": "O 79%, S 16%"}, {"frequency_cm-1": 210, "symmetry": "A1", "relative_intensity": null, "raman_active": true, "kinetic_energy": "O 80%, S 15%"}, {"frequency_cm-1": 216, "symmetry": "B1", "relative_intensity": null, "raman_active": true, "kinetic_energy": "O 66%, Mn 28%", "motion": "stretches Mn–O"}, {"frequency_cm-1": 216, "symmetry": "A2 (∥ c)", "relative_intensity": 4, "raman_active": false, "kinetic_energy": "O 52%, Mn 41%", "motion": "stretches Mn–O"}, {"frequency_cm-1": 217, "symmetry": "B2", "relative_intensity": null, "raman_active": true, "kinetic_energy": "O 83%", "motion": "turns SO₄ groups"}, {"frequency_cm-1": 217, "symmetry": "E (⊥ c)", "relative_intensity": 2, "raman_active": true, "kinetic_energy": "O 63%, Mn 29%", "motion": "stretches Mn–O"}, {"frequency_cm-1": 223, "symmetry": "E (⊥ c)", "relative_intensity": 11, "raman_active": true, "kinetic_energy": "O 57%, Mn 34%", "motion": "stretches Mn–O"}, {"frequency_cm-1": 226, "symmetry": "E (⊥ c)", "relative_intensity": 0, "raman_active": true, "kinetic_energy": "O 68%, Mn 21%"}, {"frequency_cm-1": 226, "symmetry": "A1", "relative_intensity": null, "raman_active": true, "kinetic_energy": "O 66%, Mn 27%", "motion": "stretches Mn–O"}, {"frequency_cm-1": 226, "symmetry": "B2", "relative_intensity": null, "raman_active": true, "kinetic_energy": "O 57%, Mn 31%", "motion": "stretches Mn–O"}, {"frequency_cm-1": 232, "symmetry": "A2 (∥ c)", "relative_intensity": 18, "raman_active": false, "kinetic_energy": "O 48%, Mn 46%", "motion": "stretches Mn–O"}, {"frequency_cm-1": 250, "symmetry": "E (⊥ c)", "relative_intensity": 0, "raman_active": true, "kinetic_energy": "O 54%, Mn 34%"}, {"frequency_cm-1": 250, "symmetry": "B1", "relative_intensity": null, "raman_active": true, "kinetic_energy": "O 53%, Mn 40%", "motion": "stretches Mn–O"}, {"frequency_cm-1": 409, "symmetry": "A1", "relative_intensity": null, "raman_active": true, "kinetic_energy": "O 100%", "motion": "bends SO₄ groups"}, {"frequency_cm-1": 410, "symmetry": "E (⊥ c)", "relative_intensity": 0, "raman_active": true, "kinetic_energy": "O 100%", "motion": "bends SO₄ groups"}, {"frequency_cm-1": 410, "symmetry": "B1", "relative_intensity": null, "raman_active": true, "kinetic_energy": "O 100%", "motion": "bends SO₄ groups"}, {"frequency_cm-1": 419, "symmetry": "B2", "relative_intensity": null, "raman_active": true, "kinetic_energy": "O 100%", "motion": "bends SO₄ groups"}, {"frequency_cm-1": 424, "symmetry": "E (⊥ c)", "relative_intensity": 0, "raman_active": true, "kinetic_energy": "O 100%", "motion": "bends SO₄ groups"}, {"frequency_cm-1": 429, "symmetry": "A2 (∥ c)", "relative_intensity": 0, "raman_active": false, "kinetic_energy": "O 100%", "motion": "bends SO₄ groups"}, {"frequency_cm-1": 473, "symmetry": "A2 (∥ c)", "relative_intensity": 0, "raman_active": false, "kinetic_energy": "O 99%", "motion": "bends SO₄ groups"}, {"frequency_cm-1": 476, "symmetry": "E (⊥ c)", "relative_intensity": 0, "raman_active": true, "kinetic_energy": "O 99%", "motion": "bends SO₄ groups"}, {"frequency_cm-1": 480, "symmetry": "B1", "relative_intensity": null, "raman_active": true, "kinetic_energy": "O 98%", "motion": "bends SO₄ groups"}, {"frequency_cm-1": 497, "symmetry": "A1", "relative_intensity": null, "raman_active": true, "kinetic_energy": "O 99%", "motion": "bends SO₄ groups"}, {"frequency_cm-1": 501, "symmetry": "B2", "relative_intensity": null, "raman_active": true, "kinetic_energy": "O 98%", "motion": "bends SO₄ groups"}, {"frequency_cm-1": 501, "symmetry": "E (⊥ c)", "relative_intensity": 0, "raman_active": true, "kinetic_energy": "O 98%", "motion": "bends SO₄ groups"}, {"frequency_cm-1": 579, "symmetry": "A2 (∥ c)", "relative_intensity": 7, "raman_active": false, "kinetic_energy": "O 74%, S 25%", "motion": "bends SO₄ groups"}, {"frequency_cm-1": 584, "symmetry": "A1", "relative_intensity": null, "raman_active": true, "kinetic_energy": "O 77%, S 23%", "motion": "bends SO₄ groups"}, {"frequency_cm-1": 584, "symmetry": "E (⊥ c)", "relative_intensity": 2, "raman_active": true, "kinetic_energy": "O 76%, S 24%", "motion": "bends SO₄ groups"}, {"frequency_cm-1": 587, "symmetry": "B2", "relative_intensity": null, "raman_active": true, "kinetic_energy": "O 78%, S 22%", "motion": "bends SO₄ groups"}, {"frequency_cm-1": 587, "symmetry": "B1", "relative_intensity": null, "raman_active": true, "kinetic_energy": "O 76%, S 23%", "motion": "bends SO₄ groups"}, {"frequency_cm-1": 588, "symmetry": "E (⊥ c)", "relative_intensity": 4, "raman_active": true, "kinetic_energy": "O 76%, S 23%", "motion": "bends SO₄ groups"}, {"frequency_cm-1": 592, "symmetry": "A2 (∥ c)", "relative_intensity": 2, "raman_active": false, "kinetic_energy": "O 76%, S 23%", "motion": "bends SO₄ groups"}, {"frequency_cm-1": 594, "symmetry": "B1", "relative_intensity": null, "raman_active": true, "kinetic_energy": "O 79%, S 21%", "motion": "bends SO₄ groups"}, {"frequency_cm-1": 596, "symmetry": "E (⊥ c)", "relative_intensity": 0, "raman_active": true, "kinetic_energy": "O 80%, S 20%", "motion": "bends SO₄ groups"}, {"frequency_cm-1": 600, "symmetry": "A1", "relative_intensity": null, "raman_active": true, "kinetic_energy": "O 75%, S 24%", "motion": "bends SO₄ groups"}, {"frequency_cm-1": 604, "symmetry": "E (⊥ c)", "relative_intensity": 3, "raman_active": true, "kinetic_energy": "O 77%, S 23%", "motion": "bends SO₄ groups"}, {"frequency_cm-1": 606, "symmetry": "B2", "relative_intensity": null, "raman_active": true, "kinetic_energy": "O 77%, S 23%", "motion": "bends SO₄ groups"}, {"frequency_cm-1": 638, "symmetry": "B1", "relative_intensity": null, "raman_active": true, "kinetic_energy": "O 75%, S 24%", "motion": "bends SO₄ groups"}, {"frequency_cm-1": 641, "symmetry": "E (⊥ c)", "relative_intensity": 6, "raman_active": true, "kinetic_energy": "O 76%, S 24%", "motion": "bends SO₄ groups"}, {"frequency_cm-1": 642, "symmetry": "A1", "relative_intensity": null, "raman_active": true, "kinetic_energy": "O 75%, S 25%", "motion": "bends SO₄ groups"}, {"frequency_cm-1": 644, "symmetry": "A2 (∥ c)", "relative_intensity": 0, "raman_active": false, "kinetic_energy": "O 77%, S 23%", "motion": "bends SO₄ groups"}, {"frequency_cm-1": 647, "symmetry": "E (⊥ c)", "relative_intensity": 15, "raman_active": true, "kinetic_energy": "O 74%, S 25%", "motion": "bends SO₄ groups"}, {"frequency_cm-1": 648, "symmetry": "B2", "relative_intensity": null, "raman_active": true, "kinetic_energy": "O 74%, S 25%", "motion": "bends SO₄ groups"}, {"frequency_cm-1": 990, "symmetry": "A2 (∥ c)", "relative_intensity": 0, "raman_active": false, "kinetic_energy": "O 99%", "motion": "stretches S–O symmetrically"}, {"frequency_cm-1": 990, "symmetry": "E (⊥ c)", "relative_intensity": 3, "raman_active": true, "kinetic_energy": "O 99%", "motion": "stretches S–O symmetrically"}, {"frequency_cm-1": 991, "symmetry": "B1", "relative_intensity": null, "raman_active": true, "kinetic_energy": "O 99%", "motion": "stretches S–O symmetrically"}, {"frequency_cm-1": 994, "symmetry": "B2", "relative_intensity": null, "raman_active": true, "kinetic_energy": "O 100%", "motion": "stretches S–O symmetrically"}, {"frequency_cm-1": 998, "symmetry": "E (⊥ c)", "relative_intensity": 0, "raman_active": true, "kinetic_energy": "O 100%", "motion": "stretches S–O symmetrically"}, {"frequency_cm-1": 1000, "symmetry": "A1", "relative_intensity": null, "raman_active": true, "kinetic_energy": "O 100%", "motion": "stretches S–O symmetrically"}, {"frequency_cm-1": 1056, "symmetry": "A2 (∥ c)", "relative_intensity": 8, "raman_active": false, "kinetic_energy": "O 57%, S 43%", "motion": "stretches S–O antisymmetrically"}, {"frequency_cm-1": 1056, "symmetry": "B1", "relative_intensity": null, "raman_active": true, "kinetic_energy": "O 57%, S 43%", "motion": "stretches S–O antisymmetrically"}, {"frequency_cm-1": 1061, "symmetry": "E (⊥ c)", "relative_intensity": 100, "raman_active": true, "kinetic_energy": "O 57%, S 43%", "motion": "stretches S–O antisymmetrically"}, {"frequency_cm-1": 1072, "symmetry": "A1", "relative_intensity": null, "raman_active": true, "kinetic_energy": "O 57%, S 42%", "motion": "stretches S–O antisymmetrically"}, {"frequency_cm-1": 1077, "symmetry": "E (⊥ c)", "relative_intensity": 5, "raman_active": true, "kinetic_energy": "O 56%, S 44%", "motion": "stretches S–O antisymmetrically"}, {"frequency_cm-1": 1092, "symmetry": "B2", "relative_intensity": null, "raman_active": true, "kinetic_energy": "O 56%, S 44%", "motion": "stretches S–O antisymmetrically"}, {"frequency_cm-1": 1096, "symmetry": "E (⊥ c)", "relative_intensity": 9, "raman_active": true, "kinetic_energy": "O 56%, S 44%", "motion": "stretches S–O antisymmetrically"}, {"frequency_cm-1": 1102, "symmetry": "B2", "relative_intensity": null, "raman_active": true, "kinetic_energy": "O 56%, S 44%", "motion": "stretches S–O antisymmetrically"}, {"frequency_cm-1": 1102, "symmetry": "A1", "relative_intensity": null, "raman_active": true, "kinetic_energy": "O 57%, S 43%", "motion": "stretches S–O antisymmetrically"}, {"frequency_cm-1": 1106, "symmetry": "B1", "relative_intensity": null, "raman_active": true, "kinetic_energy": "O 55%, S 45%", "motion": "stretches S–O antisymmetrically"}, {"frequency_cm-1": 1107, "symmetry": "A2 (∥ c)", "relative_intensity": 84, "raman_active": false, "kinetic_energy": "O 56%, S 44%", "motion": "stretches S–O antisymmetrically"}, {"frequency_cm-1": 1115, "symmetry": "E (⊥ c)", "relative_intensity": 50, "raman_active": true, "kinetic_energy": "O 56%, S 44%", "motion": "stretches S–O antisymmetrically"}, {"frequency_cm-1": 1126, "symmetry": "B1", "relative_intensity": null, "raman_active": true, "kinetic_energy": "O 55%, S 45%", "motion": "stretches S–O antisymmetrically"}, {"frequency_cm-1": 1128, "symmetry": "A1", "relative_intensity": null, "raman_active": true, "kinetic_energy": "O 56%, S 44%", "motion": "stretches S–O antisymmetrically"}, {"frequency_cm-1": 1131, "symmetry": "E (⊥ c)", "relative_intensity": 8, "raman_active": true, "kinetic_energy": "O 55%, S 45%", "motion": "stretches S–O antisymmetrically"}, {"frequency_cm-1": 1139, "symmetry": "A2 (∥ c)", "relative_intensity": 5, "raman_active": false, "kinetic_energy": "O 55%, S 45%", "motion": "stretches S–O antisymmetrically"}, {"frequency_cm-1": 1172, "symmetry": "B2", "relative_intensity": null, "raman_active": true, "kinetic_energy": "O 57%, S 43%", "motion": "stretches S–O antisymmetrically"}, {"frequency_cm-1": 1187, "symmetry": "E (⊥ c)", "relative_intensity": 27, "raman_active": true, "kinetic_energy": "O 56%, S 44%", "motion": "stretches S–O antisymmetrically"}]}, "ground_state": {"method": "r²SCAN+U", "program": "dft", "energy_above_hull_meV_per_atom": 0, "magnetic_order": "antiferromagnetic"}, "notes_on_the_results": {"notes": ["The second strongest line, at 1107 cm⁻¹, is 84% as strong as the strongest, so a small error could make them change places.", "The Born charges, as means over directions and each element's atoms, are 3.40 for Pb, 2.69 for Mn, 3.73 for S and −1.69 for O. A line's dipole needn't follow from the mean Born charges, since their principal values run from −2.81 to −0.81 for O.", "The remaining notes are on the crystal's structure and ground state.", "The ground state's band edges weren't searched for again with spin–orbit coupling, so its gap with that may be too wide."]}, "run_times": {"this_property": ["r²SCAN+U finite-difference Γ-point phonons with their ground state (96 atoms, 8 k-points, spin-polarised): 80 min on 16 vCPUs (Intel Xeon).", "r²SCAN+U single point with Berry-phase polarisation, 73 runs (96 atoms, 18 k-points, spin-polarised): 63 s to 3.9 min each on 16 vCPUs, summing to 2.9 h.", "HSE06 single point (96 atoms, 4 k-points, spin-polarised): 2.5 min on 16 vCPUs (Intel Xeon).", "HSE06 DFPT permittivity and Born charges with their ground state (96 atoms, 4 k-points, further k-points of its own for the field's response, spin-polarised): 36 min on 32 vCPUs (Intel Xeon).", "Together these used 88 vCPU-hours."]}}